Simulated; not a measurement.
{"property": "capture of carriers at a defect's level", "host": "monoclinic HfO₂", "formula": "HfO2", "space_group": "P2_1/c", "defect": "C on a site of O next to Sc on a site of Hf", "symbol": "C_O–Sc_Hf", "level": "(+2/+1)", "lies_on": "site 2 of O's 2 kinds (3 Hf at a mean 2.08 Å in the crystal)", "method": "Every value is calculated by DFT, and not measured, in our plane-wave PAW DFT code. Each is under its method's name: the screened hybrid HSE06; DD-r²SCAN, which is r²SCAN with a share of 1/ε∞ = 0.22 of unscreened exact exchange; the middle-range hybrid HISS; or plain r²SCAN, whose gap is too narrow. The cell has 144 sites, on r²SCAN's lattice, with one mean-value k-point and smooth cutoffs centred on 510 eV (HSE06 and HISS) and 540 eV (DD-r²SCAN and r²SCAN). Each charge's start came from a search of many sites, shapes and spins in r²SCAN and HSE06, on an earlier build. HSE06 relaxed those starts. To find two states that a downhill path joins, one charge's structure is then given the other charge and relaxed. Each method relaxed both states at those spins, and followed each along the line through the minima, with closed shells kept unpolarised. Lower electronic states were searched for at both minima's structures, and not at the other points. The points take a looser SCF tolerance than the default, which moved a test's energy by under 0.2 meV. Where the carrier leaves its orbital on the defect, the difference of the two curves is extended as a straight line. Levels have Kumagai and Oba's correction (Phys. Rev. B 89, 195205), and count from that method's own band edges. The ions beyond the cell are added, as a second vibration that a point charge displaces, to the relaxation energies, Huang–Rhys factors, light, barriers and cross-sections. Cross-sections follow Alkauskas, Yan and Van de Walle (Phys. Rev. B 90, 075202), on each method's anharmonic curves. All take HSE06's electron–phonon coupling with the bands within 26 meV of the edge, uncorrected for the cell's charge, and a point charge's Sommerfeld factor at HSE06's harmonic mean mass. That analysis is by our own code. There is no spin–orbit coupling, dispersion term, vibrational entropy or narrowing of the gap by vibrations.", "lab_check": {"result": "This kind missed most of the marks that were set before it was compared with measurements. Only its levels passed. The figures are HSE06's, mostly for Si, Ge and GaN, and no gate oxide or silicon nitride was checked.", "levels": "Passed in HSE06 and DD-r²SCAN, and missed in the other two. 55 of 57 were found, and missed by 0.13 eV on average (10% of the gap), and by up to 0.67. DD-r²SCAN's missed by 0.13, HISS's by 0.18 and r²SCAN's by 0.28. Differences within a host missed by 0.14 eV, which is 90% of their mean size, though those over 0.2 eV had the right sign in 93% of pairs. The only three in oxides (Ga₂O₃ and ZnO) were all about 0.4 eV too shallow (34 to 71% of their depth). HSE06's gaps of GaN and AlN are 8% too narrow, and the other hybrids' 5 to 16% too wide. Oxides' gaps may be further off.", "relaxation_energies": "Missed. 20 were too large by 0.17 eV on average (53% of the measured mean), as an offset and not a factor, and the other hybrids' were larger still. In GaN about 0.07 eV of that comes from how the measured ones are defined. Changes within a host were good to 28%, and those over 0.1 eV had the right sign in 96% of pairs. Ten phonon energies were 37% too low, largely as they leave out the ions beyond the cell.", "light": "Missed. All 16 energies were too low, by 0.45 eV on average (17%; DD-r²SCAN's missed by 12% and HISS's by 11%) and by up to 1.3 in ZnO, though changes over 0.2 eV within a host all had the right sign. Ten widths in GaN were within 11% on average, but their order was unreliable.", "cross_sections": "Missed badly. 30 of 44 got a value. The 16 that release under three times their relaxation energy were off by a median factor of 10, and by up to 10⁵. The other 14 were off by a median factor of about 6,000, and by up to 10¹⁰ or more, nearly all too low, as were all 7 at attractive centres.", "barriers": "Missed. The cross-sections' own had a value for only 11, which missed by 0.02 eV on average, or as much as their size. Of the 16 classical barriers on the curves, 8 were under 0.1 eV, and the rest were 0.12 to 2.3 eV. So a high barrier or a small cross-section here doesn't show that the real capture is slow."}, "known_error": "A random sample, of 69 levels of 25 defects, was repeated in HSE06 in a cell about twice as large, at one k-point. In gaps over 2 eV the levels moved by 0.3% of the gap on average, the relaxation energies by 1.5% of their mean and the barriers by 5% of theirs. In narrower gaps those were 1.3%, 7% and 27%, the last mostly in a few cases. Cross-sections typically moved under twofold, but at worst by over 10⁵ (in Ge). By the later, fuller set of those repeats, about one in nine distances between the minima, and one in seven Huang–Rhys factors, moved by 10% or more. Searching 26 crossings in all coordinates changed their barriers by about 20% of their mean, and lowered 5 by over 0.1 eV. In a small cell, VASP's HSE06 repeated 172 sums of the two relaxation energies to 0.3% of their mean in the wider gaps, and to 0.5% in the narrower. In one more it ended in another electronic state, and was 55% higher. A barrier that rests on an extended curve is rough. Searching 61 defects again, with three times the random moves, found a lower state at 7 of their 183 stable charges (4%).", "definitions": "Q is the mass-weighted distance along the straight line from the higher charge's minimum (x = 0) to the lower's (x = 1). A charge's relaxation energy is its energy at the other's structure above its own minimum. Its phonon energy is from the cell's curvature along Q about that minimum, and its Huang–Rhys factor counts the phonons in its relaxation. A barrier on the curves is the least classical energy at which the two states meet, with the carrier at its band's edge. Tunnelling or a crossing off the line can make a real activation energy far lower, and a repulsive centre's field adds to it. Marcus's is (released − λ)²/4λ, for the mean relaxation energy λ, where the two are within twofold. A capture is inverted if it releases more than the final charge's relaxation energy. Light's energies are vertical ones, between the level and that band's edge. They're given where they lie in the gap and both charges keep the carrier on the defect, and don't show that it glows. A width is at half height, for a Gaussian. It takes one vibration along the line for all those in the cell, and so is narrower than they would give wherever soft and stiff ones both take part. A cross-section is for direct capture by many phonons alone, into one final structure, and is the coefficient over √(3kT/m), with the density-of-states mass. It leaves out capture through excited or hydrogen-like states, other vibrations, Auger capture and light, so a real one can be far larger. The carrier is taken to be in its band, though many oxides trap holes by themselves. A host's atom between the sites, with an empty site beside it, has sometimes just swung aside by about 1 Å, with its bonds whole. A small v is a vacancy.", "notes_with_values_in_HSE06_unless_they_name_another_method": ["In this host HSE06 traps a hole with no defect, about 0.11 eV from its band's edge. So a defect binds one only by as much as its level is deeper than that.", "Some of these results are doubtful; see the notes after them."], "band_gap_eV": {"HSE06": 5.72, "DD-r²SCAN": 6.58, "HISS": 6.58, "r²SCAN": 4.59}, "level_above_valence_band_eV": {"HSE06": 4.96, "DD-r²SCAN": 5.45, "HISS": 5.69, "r²SCAN": 4.12}, "distance_between_the_minima_u½Å": {"HSE06": 2.5, "DD-r²SCAN": 2.56, "HISS": 2.56, "r²SCAN": 2.38}, "longest_move_of_an_atom_Å": {"HSE06": 0.12, "DD-r²SCAN": 0.13, "HISS": 0.13, "r²SCAN": 0.11}, "part_of_each_relaxation_energy_from_ions_beyond_the_cell_eV": 0.28, "states": [{"charge": 2, "net_spin_μB": 1, "structure_in_HSE06": "One Sc lies on a 7-fold site of Hf, with 6 O at 2.03 to 2.23 Å and 1 C at 2.65 Å. One C lies between the sites, with 2 O at 1.36 to 1.41 Å, 2 Hf at 2.29 to 2.44 Å and 1 Sc at 2.65 Å. A 3-fold site of O is empty, 2.22 Å from the Sc and 1.05 Å from the C. Those two atoms are 2.65 Å apart. Of the host's other atoms, these have drawn apart: Hf–O from 2.14 to 3.11 Å.", "relaxation_energy_eV": {"HSE06": 1.04, "DD-r²SCAN": 1.1, "HISS": 1.14, "r²SCAN": 0.94}, "phonon_energy_meV": {"HSE06": 32, "DD-r²SCAN": 32, "HISS": 33, "r²SCAN": 31}, "Huang_Rhys_factor": {"HSE06": 27.0, "DD-r²SCAN": 29.0, "HISS": 29.0, "r²SCAN": 24.0}}, {"charge": 1, "net_spin_μB": 2, "structure_in_HSE06": "One Sc lies on a 7-fold site of Hf, with 6 O at 2.03 to 2.25 Å and 1 C at 2.66 Å. One C lies between the sites, with 2 O at 1.36 to 1.41 Å, 2 Hf at 2.26 to 2.43 Å and 1 Sc at 2.66 Å. A 3-fold site of O is empty, 2.20 Å from the Sc and 1.11 Å from the C. Those two atoms are 2.66 Å apart. Of the host's other atoms, these have drawn apart: Hf–O from 2.14 to 3.09 Å.", "relaxation_is_a_rough_one_from_an_extended_curve_in": "HSE06 and r²SCAN", "relaxation_energy_eV": {"HSE06": 0.87, "DD-r²SCAN": 0.91, "HISS": 0.94, "r²SCAN": 0.71}, "phonon_energy_meV": {"HSE06": 30, "DD-r²SCAN": 31, "HISS": 32, "r²SCAN": 28}, "Huang_Rhys_factor": {"HSE06": 23.0, "DD-r²SCAN": 24.0, "HISS": 24.0, "r²SCAN": 18.0}}], "electron_capture": {"reaction": "C_O–Sc_Hf(+2) + e⁻ → C_O–Sc_Hf(+1)", "centre": "attractive", "energy_released_eV": {"HSE06": 0.76, "DD-r²SCAN": 1.13, "HISS": 0.89, "r²SCAN": 0.47}, "barrier_rests_on_an_extended_curve_in": "HSE06, DD-r²SCAN and r²SCAN", "barrier_on_the_curves_eV": {"HSE06": 0.0, "DD-r²SCAN": 0.02, "HISS": 0.0, "r²SCAN": 0.03}, "Marcus's_barrier_eV": {"HSE06": 0.01, "DD-r²SCAN": 0.0, "HISS": 0.01, "r²SCAN": 0.04}, "emitted_light_eV": {"DD-r²SCAN": 0.22}, "absorbed_light_that_frees_the_carrier_eV": {"HSE06": 1.8, "DD-r²SCAN": 2.23, "HISS": 2.03, "r²SCAN": 1.4}, "doubts_on_the_cross_section": "A value over 2.7e-14 cm² passes what s-wave scattering allows at 300 K, so it only shows that the capture is very fast.", "direct_multiphonon_cross_section_at_300_K_cm²": {"HSE06": 3.7e-14, "DD-r²SCAN": 3.2e-14, "HISS": 4.7e-14, "r²SCAN": 1.9e-14}, "its_range_among_the_hybrids_in_decades": 0.2, "in_HSE06": {"coupling_eV_per_u½Å": 0.011, "coupling_taken_at": "C_O–Sc_Hf(+1)", "Sommerfeld_factor_at_300_K": 21.0, "coefficient_at_300_K_cm³_per_s": 3.4e-07, "cross_section_cm²": {"150 K": 8.3e-14, "450 K": 2.2e-14}, "its_activation_energy_near_300_K_eV": -0.03}}, "hole_capture": {"reaction": "C_O–Sc_Hf(+1) + h⁺ → C_O–Sc_Hf(+2)", "centre": "repulsive", "energy_released_eV": {"HSE06": 4.96, "DD-r²SCAN": 5.45, "HISS": 5.69, "r²SCAN": 4.12}, "barrier_rests_on_an_extended_curve_in": "HSE06 and r²SCAN", "barrier_on_the_curves_eV": {"HSE06": "over 2.5", "DD-r²SCAN": "over 2.5", "HISS": "over 2.5", "r²SCAN": "over 2.5"}, "Marcus's_barrier_eV": {"HSE06": "over 2.5", "DD-r²SCAN": "over 2.5", "HISS": "over 2.5", "r²SCAN": "over 2.5"}, "emitted_light_eV": {"HSE06": 3.92, "DD-r²SCAN": 4.35, "HISS": 4.55, "r²SCAN": 3.18}, "its_width_at_0_K_eV": {"HSE06": 0.52, "DD-r²SCAN": 0.53, "HISS": 0.54, "r²SCAN": 0.5}, "absorbed_light_that_frees_the_carrier_eV": {"DD-r²SCAN": 6.36}, "doubts_on_the_cross_section": "In HSE06 the capture releases over three times its relaxation energy, where one vibration gives far too little, and other routes usually take over. The coupling along the line is very weak, as it is where symmetry forbids it, so other vibrations, or a band just past the edge, may carry the capture.", "direct_multiphonon_cross_section_at_300_K_cm²": {"HSE06": "under 1e-24", "DD-r²SCAN": "under 1e-24", "HISS": "under 1e-24", "r²SCAN": "under 1e-24"}, "in_HSE06": {"coupling_eV_per_u½Å": 0.0026, "coupling_taken_at": "C_O–Sc_Hf(+1)", "Sommerfeld_factor_at_300_K": 0.0014}}, "agreement_between_methods": {"the_level_lies": {"in the gap's upper half": "HSE06, DD-r²SCAN, HISS and r²SCAN"}, "the_lower_barrier_on_the_curves_is": {"the electron's": "HSE06, DD-r²SCAN, HISS and r²SCAN"}, "the_electron's_capture_is": {"not inverted": "HSE06, HISS and r²SCAN", "inverted": "DD-r²SCAN"}, "the_hole's_capture_is": {"inverted": "HSE06, DD-r²SCAN, HISS and r²SCAN"}, "range_of_λ_among_the_hybrids_as_percent_of_its_mean": 8}, "atoms_in_HSE06": {"orbital_that_takes_the_carrier": "By Löwdin's projections at x = 0.5 and one k-point, which can make like atoms differ, it has 36% on Hf2 (mostly d), 13% on Hf3 (mostly d), 7% on Sc1 (mostly d), 7% on Hf1 (mostly d) and 6% on Hf6 (mostly d), and 8% on the half of the atoms that is furthest from the defect.", "bonds_and_near_distances_that_change_most_Å_from_+2_to_+1": ["O12–Hf7 2.235 → 2.143", "O13–Hf2 2.092 → 2.182", "Hf2–O11 2.103 → 2.184", "Hf4–O6 2.205 → 2.126", "Hf2–O2 2.203 → 2.255", "Hf5–O2 2.379 → 2.332"], "columns": "atom | place at x = 0, in Å from the defect's middle | move to x = 1, in Å | moments at x = 0 and 1, in μB | Bader charges likewise", "nearest_atoms": ["Sc1 | -0.72 -0.82 -1.16 | -0.02 0.01 0.03 | 0.01 0.08 | 2.17 2.14", "C1 | 0.60 0.85 0.42 | 0.02 0.04 -0.02 | 0.41 0.43 | 0.50 0.47", "O1 | 0.55 1.00 -0.93 | 0.01 0.02 -0.03 | 0.14 0.14 | -1.30 -1.30", "O2 | 0.79 2.04 1.16 | 0.03 0.03 -0.02 | 0.10 0.11 | -1.28 -1.28", "O3 | 1.08 -1.69 -0.82 | -0.01 0.02 -0.01 | 0.00 0.00 | -1.36 -1.37", "O4 | -1.32 -2.16 -2.59 | -0.01 0.00 0.00 | 0.00 0.00 | -1.39 -1.40", "O5 | -1.73 -2.24 0.05 | -0.01 -0.04 -0.02 | 0.00 0.02 | -1.40 -1.41", "Hf1 | 1.91 -1.13 1.01 | -0.05 0.02 0.00 | 0.08 0.13 | 2.70 2.68", "O6 | -2.18 0.41 -0.10 | -0.08 0.02 -0.08 | 0.01 0.04 | -1.41 -1.43", "O7 | -1.59 0.41 -2.77 | 0.00 0.00 -0.02 | 0.00 0.00 | -1.41 -1.41", "Hf2 | -1.32 1.49 1.48 | 0.02 -0.11 0.00 | 0.14 0.48 | 2.66 2.36", "O8 | 3.04 0.47 -0.18 | 0.00 0.01 0.00 | 0.02 0.02 | -1.39 -1.39", "O9 | -0.31 0.77 3.19 | 0.00 0.04 0.05 | 0.00 0.02 | -1.38 -1.39", "O10 | 0.61 -2.49 1.75 | 0.02 -0.06 -0.01 | 0.00 0.01 | -1.37 -1.37", "O11 | -1.74 2.96 0.03 | 0.00 -0.01 -0.01 | 0.00 0.01 | -1.40 -1.40", "O12 | -2.71 0.33 2.48 | -0.11 0.02 0.06 | 0.00 0.05 | -1.40 -1.43", "Hf3 | -3.32 -1.14 1.01 | 0.07 0.03 0.01 | 0.00 0.14 | 2.77 2.70", "Hf4 | -2.81 1.91 -1.59 | 0.00 0.01 0.00 | 0.00 0.02 | 2.78 2.77", "Hf5 | 1.89 4.14 0.93 | -0.01 0.00 0.00 | 0.01 0.01 | 2.77 2.76", "Hf6 | -1.51 -0.70 4.08 | 0.00 0.00 -0.03 | 0.00 0.06 | 2.79 2.76", "O13 | -2.14 3.02 2.65 | -0.01 -0.01 0.00 | 0.01 0.02 | -1.40 -1.40", "Hf7 | -3.75 1.91 3.67 | 0.01 0.01 0.00 | 0.00 0.02 | 2.77 2.77"]}, "curves_in_HSE06": {"columns": "x | Q in u½Å | the cell's energy in eV above its own minimum, of C_O–Sc_Hf(+2) | of C_O–Sc_Hf(+1). Brackets mark a point that the curve leaves out, as one charge's electrons are changing their state there or before it, and a dash one that wasn't obtained.", "points": ["-1.88 | -4.69 | 2.599 | –", "-1.37 | -3.43 | 1.398 | –", "-0.90 | -2.24 | 0.598 | –", "-0.43 | -1.08 | 0.139 | (0.717)", "0.00 | 0.00 | 0.000 | (0.551)", "0.25 | 0.62 | 0.047 | 0.338", "0.50 | 1.25 | 0.188 | 0.158", "0.75 | 1.87 | 0.423 | 0.041", "1.00 | 2.50 | 0.753 | 0.000", "1.47 | 3.66 | 1.618 | 0.152", "1.92 | 4.79 | 2.773 | 0.610", "2.38 | 5.95 | 4.250 | 1.406", "2.86 | 7.15 | (6.078) | 2.604"]}, "host_crystal": {"primitive_cell_Å": ["5.1136 0.0000 -0.0068", "0.0000 5.1816 0.0000", "-0.8647 0.0000 5.2237"], "supercell_matrix": [[-1, 2, -1], [1, 2, 1], [2, -1, -1]], "nearest_image_Å": 12.4, "means_over_directions_in_r²SCAN": {"optical_permittivity": 4.55, "static_permittivity": 17.6, "mean_longitudinal_optical_phonon_meV": 83}, "masses_of_one_band_and_valley_in_HSE06": {"electron": {"density_of_states": 1.6, "harmonic_mean": 1.3}, "hole": {"density_of_states": 3.1, "harmonic_mean": 2.7}}}, "notes_on_the_results": {"notes_with_values_in_HSE06_unless_they_name_another_method": ["In C_O–Sc_Hf(+2), C has left its site.", "This C_O–Sc_Hf(+1) lies 1.85 eV above the lowest that was found at that charge, and so is metastable. The level between the two charges' lowest states is at 3.11 eV from the valence band's edge.", "In C_O–Sc_Hf(+1), C has left its site.", "At its own structure C_O–Sc_Hf(+1) has a lower electronic state than the one whose values are given: by 0.66 eV in r²SCAN (net spin 0 μB).", "At the other charge's structure C_O–Sc_Hf(+1) has a lower electronic state than the one whose values are given: by 1.44 eV in DD-r²SCAN (net spin 0 μB) and 1.54 eV in HISS (net spin 0 μB)."]}, "run_times": ["HSE06 relaxation and search for lower electronic states in our DFT code, 4 runs (144 atoms): 36 to 87 s each on one H100.", "HSE06 in our DFT code: both charges' relaxations, the points of both curves, and the searches for lower electronic states (144 atoms): 327 s on one H100.", "HSE06 relaxation of the perfect supercell, and band edges in the primitive cell, in our DFT code (144 atoms): 19 s on one H200.", "HSE06 electron–phonon couplings with the band edges in our DFT code (144 atoms): 213 s on one H100.", "DD-r²SCAN in our DFT code: both charges' relaxations, the points of both curves, and the searches for lower electronic states (144 atoms): 399 s on one H100.", "DD-r²SCAN relaxation of the perfect supercell, and band edges in the primitive cell, in our DFT code (144 atoms): 17 s on one H200.", "HISS in our DFT code: both charges' relaxations, the points of both curves, and the searches for lower electronic states (144 atoms): 381 s on one H100.", "HISS relaxation of the perfect supercell, and band edges in the primitive cell, in our DFT code (144 atoms): 49 s on one H200.", "r²SCAN in our DFT code: both charges' relaxations, the points of both curves, and the searches for lower electronic states (144 atoms): 1,919 s on 32 vCPUs (AMD EPYC 9755).", "r²SCAN relaxation of the perfect supercell, and band edges in the primitive cell, in our DFT code (144 atoms): 20 s on 32 vCPUs (AMD EPYC)."]}